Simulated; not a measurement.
{"formula": "Sr2GaNbO6", "space_group": "I4/m", "property": "point defect", "of": {"defect": "Nb on Ga's site"}, "method": {"name": "r²SCAN supercell at one k-point, searched from several starting structures in PBEsol, relaxed in VASP, given its energies by single points in our DFT code, corrected for its size, and set against HSE06's band edges", "program": "VASP 6.6.1 for the supercells' structures, with our DFT code for their energies, our DFT code for the band edges and the permittivity, and pydefect 0.10.1 for the correction", "known_error": "This sort of defect wasn't checked systematically, but donors' levels deeper than 0.1 eV were 0.4 eV from measured ones on average, and anion vacancies' 0.6 eV; formation energies were 0.5 eV off for Schottky and Frenkel pairs, nearly all in halides, and a like calculation of neutral oxygen vacancies was 0.8 eV off. All those tests but the oxygen vacancies' had VASP's energies for the supercells, and not our DFT code's. The cells weren't relaxed again in our DFT code, which would usually change the energies only slightly. A capture's relaxation and emission peak are more sensitive to that."}, "notes": ["Charges from +2 to −4 were calculated, in a supercell of 60 atoms whose images lie 9.6 Å apart. There, at one mean-value k-point, away from Γ, VASP relaxed 27 defect structures with PBEsol, and then, with r²SCAN, the best at each charge that the defect held. A relaxation stops, often at its first step in the second functional, once it is predicted to gain under 4 meV more in the first or 8 meV in the second, and that gain is counted. One that runs out of steps may have up to 50 meV left. The size correction (after Kumagai and Oba) uses a static permittivity of 28 to 31 by axis.", "Where Nb has a partly filled d or f shell, its levels are less sure, since r²SCAN misplaces such a shell.", "The remaining notes are on the crystal's structure and ground state.", "In a wide-gap oxide of Ti, V, Nb, Ta, Mo or W, the gap in r²SCAN is typically 0 to 15% below the measured edge of absorption, by our tests."], "caution": "Some of these results are doubtful; see the notes after them.", "values": {"host_band_gap_eV": 4.96, "stable_charges": [2, 1, 0, -1], "further_charges_may_be_stable": true, "transition_levels": [{"charges": "+2/+1", "above_valence_band_eV": 3.99, "below_conduction_band_eV": 0.97}, {"charges": "+1/0", "above_valence_band_eV": 4.11, "below_conduction_band_eV": 0.85}, {"charges": "0/-1", "above_valence_band_eV": 4.25, "below_conduction_band_eV": 0.71}], "formation_energy_with_fermi_level_at_valence_band_top_eV": {"+2": -6.75, "+1": -2.76, "0": 1.34, "-1": 5.59}, "formation_energy_with_fermi_level_in_mid_gap_eV": -1.79, "growth_for_these_energies": {"favours_the_defect": "most", "chemical_potentials_from_elements_at_0_K_eV": {"Nb": -1.84, "Ga": 0.0}, "in_equilibrium_with": ["elemental Ga", "solid Sr₅Nb₄O₁₅ from the Materials Project"]}, "opposite_growth": {"chemical_potentials_from_elements_at_0_K_eV": {"Nb": -9.27, "Ga": -4.01}, "in_equilibrium_with": ["O₂ gas at 1000 K and 1 bar", "solid Sr₃Ga₄O₉ from the Materials Project", "solid Sr₄GaNbO₈ (structure by analogy)"], "adds_to_formation_energy_eV": 3.42}, "unpaired_electrons": {"+2": 0, "+1": 1, "0": 2, "-1": 3}, "capture_of_a_carrier": {"charge_before": 1, "captures": "hole", "zero_phonon_line_eV": 3.99, "relaxation_energy_eV": 0.73, "mean_phonon_energy_meV": 96, "huang_rhys_factor": 7.7, "classical_barrier_to_nonradiative_capture_eV": 3.6, "emission_peak_if_radiative_eV": 3.25, "emission_width_at_300_K_eV": 0.64}}, "structure": {"cell": {"a": 5.562, "c": 7.929}, "sites": [["Sr", "4d", 0, 0.5, 0.25], ["Ga", "2a", 0, 0, 0], ["Nb", "2b", 0, 0, 0.5], ["O", "4e", 0, 0, 0.2501], ["O", "8h", 0.2218, 0.2779, 0]], "relaxed_in": "r²SCAN", "starting_structure": "a calculated one from the Materials Cloud three-dimensional crystals database, as copied in the data set Massive Atomic Diversity"}, "ground_state": {"method": "r²SCAN", "program": "our DFT code", "energy_above_hull_meV_per_atom": 0, "magnetic_order": "none"}, "notes_on_the_results": {"notes": ["Aligned by the mean electrostatic potential, HSE06's valence-band top lies 0.75 eV below r²SCAN's, and its conduction-band bottom 0.35 eV above r²SCAN's, whose gap is 3.86 eV with the supercell's settings. Unless it is said below, a deep level stays put while those edges move, so its depth changes by that edge's shift.", "The formation energies and levels are from single points in our DFT code with r²SCAN, at the same k-point, on the structures that VASP relaxed: the perfect cell's and the defect's at charges of +2, +1, 0, −1, −2, −3 and −4. The elements' energies are our DFT code's too, as the chemical potentials are. The structures, the spins, the orbitals that decide which states count and the relaxation that follows a capture are VASP's. So are r²SCAN's own gap and band edges above, and the energy by which the perfect crystal traps a carrier, which therefore compares only roughly with the energies here.", "At a charge of +2, it has 6 O at 1.99 Å, where Ga had 6 O at 1.98 Å. At a charge of +1, with one unpaired electron and 53% of the atoms' spin on one Nb, it has 6 O at 1.99 to 2.02 Å, where Ga had 6 O at 1.98 Å. At a charge of 0, with two unpaired electrons and 45% of the atoms' spin on one Nb, it has 6 O at 2.03 Å, where Ga had 6 O at 1.98 Å. At a charge of −1, with three unpaired electrons and 41% of the atoms' spin on one Nb, it has 6 O at 2.04 Å, where Ga had 6 O at 1.98 Å. At a charge of −4, it has 6 O at 2.04 Å, where Ga had 6 O at 1.98 Å.", "At a charge of +1 the defect can capture a hole from the valence-band top, which frees 3.99 eV. The atoms then move, by 1.0 amu^½ Å in mass-weighted distance, and give 0.73 eV to phonons, so the emission peaks at 3.25 eV. Of that relaxation, 0.46 eV is the correction for the cell's size, mostly for the ions' polarisation beyond it. The motion and its forces are only those within the cell. By the forces that set off that motion, the phonons' mean energy is 96 meV, and so the Huang–Rhys factor is 7.7. That makes the band 0.62 eV wide at half its height in the cold, and 0.64 eV at 300 K. The two states' parabolas cross 3.6 eV up, which is the classical barrier to capture without light. Any error in HSE06's gap passes into these energies. Stiff modes rule the phonons' mean energy, so the Huang–Rhys factor is a lower bound. This isn't the light of a transition within Nb's own d or f shells, which wasn't calculated. The hole is taken from its band's edge, though by this method it first traps itself in this crystal, by 0.39 eV, which would lower the zero-phonon line by as much. In our tests in GaN, this method's emission peaks were 0.15 to 0.9 eV too low.", "At a charge of −4, but for the move of the conduction-band bottom to HSE06's, electrons are bound hardly more deeply than in the perfect crystal, if at all, and may lie on the host. So that charge isn't counted. The charge −2 misses being stable by 0.20 eV. But its electron is taken to move with the conduction-band bottom from r²SCAN to HSE06, which adds 0.35 eV, while those at −4 aren't, in much the same structure. So it may be stable, and its energy and levels aren't settled. Whether a charge more negative than −1 is stable isn't known, since that turns on an energy that this method can't give.", "These numbers aren't settled, and are only for information. With the Fermi level at the valence-band top, the formation energy came out at 10.61 eV at a charge of −2, 15.36 eV at −3 and 20.04 eV at −4. Counted from the valence-band top, the runs put the level (−1/−4) at 4.81 eV.", "O₂ is taken as no richer than at 1000 K and 1 bar, and all else is at 0 K. With the Fermi level less than 3.38 eV above the valence-band top its energy is below zero, so it would form until it had pushed the Fermi level back.", "The charges +1 and 0 are stable by 0.07 eV at most, which is within this method's error, so they may not all be stable. Each charge's spin was chosen at a k-point that splits degenerate levels, and in PBEsol unless another came close there, so a higher one may be the true one. Only the nearest neighbours are listed, so longer bonds may be left out. In such a compound of Nb, HSE06's gap may be too wide as well as too narrow, and the levels' depths err with it. The edges' error also passes into the formation energies of charged states, and of those with a shallow or localised carrier."]}, "run_times": {"this_property": ["Our DFT code, r²SCAN single point, 9 runs: from 7 s (10 atoms, 4×4×4 k-mesh) to 91 s (60 atoms, 1 k-point, spin-polarised, charged cell) on 4 vCPUs, summing to 7.0 min.", "Our DFT code, HSE06 single point with band energies (10 atoms, 4×4×4 k-mesh, bands at 4 k-points): 27 s on 16 vCPUs (AMD EPYC).", "Our DFT code, r²SCAN single point with band energies (10 atoms, 6×6×6 k-mesh, bands at 4 k-points): 10 s on 4 vCPUs (AMD EPYC).", "Our DFT code, r²SCAN DFPT Γ-point phonons, permittivity and Born charges with their ground state (10 atoms, 4×4×4 k-mesh, further k-points of its own for the field's response): 14 s on 16 vCPUs (AMD EPYC).", "pydefect, finite-size charge corrections, 29 runs: 2 to 3 s each on 4 vCPUs (AMD EPYC), summing to 61 s.", "Its runs, timed or not, include those on the perfect crystal, and any on an element, but not those behind its hull of competing phases."]}}